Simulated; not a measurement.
{"formula": "Ag2ZrF6", "space_group": "P4_2/mnm", "property": "relaxed structure and formation energy", "method": {"name": "r²SCAN", "program": "dft", "known_error": "On oxides and halides in our tests, it missed measured formation enthalpies by 0.07 eV per atom and volumes by 1% on average. Its competing phases and elements may have used any of our builds. Put on one zero, their energies agreed within 0.13 meV per atom in nine of ten, but about one magnetic run in fifty ended in another state."}, "notes": ["The hull is built from a list of measured and predicted phases of these elements, in the same method. Most of those were relaxed by a learned potential and then loosely by DFT, which in a few left the potential's cell as it was.", "In our tests the cohesive energies of 22 transition metals missed by 0.4 eV per atom on average, and a compound carries its elements' errors in proportion.", "A label such as F1 counts that element's sites, in the structure's order.", "The formation energy is relative to fcc Ag, ω-Zr (lower in r²SCAN than its usual form) and F₂ molecules.", "r²SCAN puts Cu's and Ag's filled d levels too high, so such a compound's gap is typically 1 to 2 eV too narrow, and can close."], "caution": "Some of these results are doubtful; see the notes after them.", "structure": {"cell": {"a": 5.303, "c": 10.72}, "sites": [["Ag", "4e", 0, 0, 0.337], ["Zr", "2a", 0, 0, 0], ["F", "4f", 0.2686, 0.2686, 0], ["F", "8j", 0.3159, 0.3159, 0.3622]], "relaxed_in": "r²SCAN", "before_relaxation": {"source": "a calculated one from the Alexandria database", "space_group": "P4_2/mnm", "cell": {"a": 5.413, "c": 10.906}, "sites": [["Ag", "4e", 0, 0, 0.3383], ["Zr", "2a", 0, 0, 0], ["F", "4f", 0.2669, 0.2669, 0], ["F", "8j", 0.3164, 0.3164, 0.3628]]}}, "values": {"formation_energy_eV_per_atom": -2.743, "energy_above_hull_meV_per_atom": 53, "cohesive_energy_eV_per_atom": 4.6, "band_gap_eV": 2.82, "gap_is_direct": true, "least_direct_gap_eV": 2.82, "density_g_per_cm3": 4.64, "volume_Å3_per_atom": 16.75, "magnetic_order": "none", "dimensions_of_bonding": 3, "is_polar": false, "nearest_neighbours_Å": {"Zr–F": 2.01, "Ag–F": 2.38}, "neighbours": {"Ag": "6 F (2 at 2.38, 2 at 2.46 and 2 at 2.54 Å) [AgF₆ octahedron, angles 66 to 102°]", "Zr": "6 F (2 at 2.01 and 4 at 2.02 Å) [ZrF₆ octahedron, angles 86 to 94°]", "F1": "1 Zr at 2.01 Å and 2 Ag at 2.46 Å", "F2": "1 Zr at 2.02 Å and 2 Ag at 2.38 and 2.54 Å"}, "shortest_distances_of_other_pairs_Å": {"Ag–Ag": 3.49, "Ag–Zr": 3.61}, "lowest_mixture_of_other_formulas": [{"formula": "Ag7Zr6F31", "space_group": "R-3", "share_of_atoms": 0.815, "formation_energy_eV_per_atom": -3.162, "structure_is_from": "the Materials Project"}, {"formula": "AgF", "space_group": "P6_3/mmc", "share_of_atoms": 0.185, "formation_energy_eV_per_atom": -1.159, "structure_is_from": "our own calculations"}], "energy_above_that_mixture_meV_per_atom": 48}, "notes_on_the_results": {"notes": ["A learned potential took the relaxation's first steps, and DFT finished it. Its relaxation looked for no distortion of lower symmetry, except any that an order of spins or orbitals brings. A separate calculation of its harmonic phonons, in the same method, gave an imaginary mode. That may mean that the crystal would distort at 0 K. These values are for the structure as given.", "Through its 6 F, Ag shares edges with 1 Ag and 1 Zr, and corners with 4 Ag (Ag–F–Ag 116°) and 4 Zr. Through its 6 F, Zr shares edges with 2 Ag, and corners with 8 Ag.", "The crystal lies 53 meV per atom above another structure of this formula, one built by analogy with a form of K₂ZrF₆, in space group C2/c. That structure has a formation energy of −2.796 eV per atom and 13.0 Å³ per atom, and is listed with 18 atoms in its primitive cell. On its own mesh of k-points, that structure's gap is 2.8 eV in r²SCAN.", "The AgF in the mixture lies 20 meV per atom below a measured form, which is in space group Fm-3m (COD 9008598).", "The relaxed crystal is itself among the listed phases, one from Alexandria.", "No moments survive from a start with parallel spins.", "The band gap is direct, at Γ."]}, "run_times": {"relaxation_and_ground_state": ["The learned potential PET-MAD, first guess at the structure, which DFT may not use (18 atoms): 16 s on 4 vCPUs (AMD EPYC).", "r²SCAN single point, 2 runs (18 atoms): 11 s (36 k-points, spin-polarised) and 14 s (128 k-points) on 4 vCPUs (AMD EPYC).", "r²SCAN relaxation (18 atoms, 36 k-points, 5 steps): 16 s on 4 vCPUs (AMD EPYC).", "r²SCAN single point with band energies (18 atoms, 36 k-points, bands at 43 k-points): 7 s on 16 vCPUs (AMD EPYC).", "r²SCAN single point with band energies (18 atoms, 36 k-points, bands at 3 k-points): 8 s on 4 vCPUs (AMD EPYC).", "Together these used 6.2 vCPU-minutes."]}}